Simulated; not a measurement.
{"formula": "Ti4Fe8GeSi3", "space_group": "R-3m", "property": "electric field gradients and quadrupole couplings", "method": {"name": "r²SCAN", "program": "dft", "known_error": "In our tests on 74 crystals, 83 quadrupole couplings of various elements lay typically 10% from the measured ones, and within 25% four times in five, though small ones can be far off."}, "notes": ["The gradients are for atoms at rest. Vzz is the tensor's principal value of largest size. A coupling is the size of eQVzz/h, for the isotope's tabulated quadrupole moment Q (Stone, IAEA, INDC(NDS)-0833, 2021). A site's number counts its element's sites in the structure's order.", "The remaining notes are on the crystal's structure and ground state.", "r²SCAN puts the magnetic metals Cr, Fe and Co too low in energy beside many of their compounds, so one that has been made can seem unstable, most of all where that element is among its competing phases.", "In an intermetallic compound, boride, carbide or silicide of a transition metal, the gap in r²SCAN can be too wide as well as too narrow."], "structure": {"cell": {"a": 4.007, "c": 39.273}, "sites": [["Ti", "6c", 0, 0, 0.1253], ["Ti", "6c", 0, 0, 0.3756], ["Fe", "6c", 0, 0, 0.0636], ["Fe", "6c", 0, 0, 0.1874], ["Fe", "6c", 0, 0, 0.3116], ["Fe", "6c", 0, 0, 0.4378], ["Ge", "3a", 0, 0, 0], ["Si", "3b", 0, 0, 0.5], ["Si", "6c", 0, 0, 0.2495]], "relaxed_in": "r²SCAN", "starting_structure": "a guess, made by putting other elements into another crystal's structure, and relaxing or resizing it with learned potentials"}, "values": {"sites": {"Ti1": {"Vzz_1e21_V_per_m2": -0.126, "asymmetry": 0.0, "Vzz_axis": "along c (towards a neighbouring Fe)", "isotope": "49Ti", "quadrupole_coupling_size_MHz": 0.751, "highest_NQR_line_MHz": 0.161}, "Ti2": {"Vzz_1e21_V_per_m2": 0.191, "asymmetry": 0.0, "Vzz_axis": "along c (towards a neighbouring Fe)", "isotope": "49Ti", "quadrupole_coupling_size_MHz": 1.14, "highest_NQR_line_MHz": 0.245}, "Fe1": {"Vzz_1e21_V_per_m2": 0.38, "asymmetry": 0.0}, "Fe2": {"Vzz_1e21_V_per_m2": -0.081, "asymmetry": 0.0}, "Fe3": {"Vzz_1e21_V_per_m2": -0.13, "asymmetry": 0.0}, "Fe4": {"Vzz_1e21_V_per_m2": -0.074, "asymmetry": 0.0}, "Ge": {"Vzz_1e21_V_per_m2": 1.01, "asymmetry": 0.0, "isotope": "73Ge", "quadrupole_coupling_size_MHz": 4.81, "highest_NQR_line_MHz": 0.801}, "Si1": {"Vzz_1e21_V_per_m2": -0.123, "asymmetry": 0.0}, "Si2": {"Vzz_1e21_V_per_m2": -0.143, "asymmetry": 0.0}}}, "ground_state": {"method": "r²SCAN", "program": "dft", "energy_above_hull_meV_per_atom": 25, "magnetic_order": "none"}, "run_times": {"this_property": ["r²SCAN single point with electric field gradients (16 atoms, 256 k-points): 23 s on 4 vCPUs (AMD EPYC)."]}}